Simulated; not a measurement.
{"material": "amorphous Al₃₅Zn₃₄In₃₁ oxide", "family": "amorphous oxide semiconductors", "design": {"base": "In", "second": "Al", "second_percent": 35, "third": "Zn", "third_percent": 34, "fourth": null, "fourth_percent": 0}, "nominal_atomic_percent": {"Al": 15.02, "In": 13.3, "O": 57.08, "Zn": 14.59}, "method": "One cell of this glass, which learned potentials quenched from the melt and DFT then relaxed. One cell's values scatter about the glass's. Springs kept the hot anions from pairing. So fast a quench leaves more disorder than a real glass has, and the composition may really crystallise or unmix. VASP then calculated the cells in r²SCAN+rVV10 at one k-point, without spin. A cell counts as relaxed if no force is over 0.15 eV/Å. A learned potential proposes how the ions follow a strain or a field, and directions in which it slides are pinned. That can leave one cell's modulus a fifth too high. The moduli are Voigt's averages, an upper bound. Neighbours are counted within 1.32 times the cation's usual distance to its three nearest anions, and their means are over the cations. The mean bond length averages each kind of bond's median. The formation energy is from the elements' crystals and molecules, whose runs had their own cutoff and k-meshes, with no correction. The electrons' responses are plain r²SCAN's. The spectrum is of independent electrons on a finer mesh, with the empty bands raised by HSE06's shift. Tauc's line is fitted where α is 30,000 to 200,000 per cm, and no gap is given where it ends well below the cells' lowest transitions. The index is at 633 nm, from ε∞ in a finite field, with that spectrum's dispersion.", "check_against_measurements": {"summary": "Against measurements on dense films and bulk glasses of oxides and oxynitrides, this method's mean error, and its root-mean-square error in a change, were: density 1% low and 5% (45 cases); Young's modulus 18% low and 21% (29 cases); index 1% high and 3% (34 cases); dielectric constant κ 3% low and 37% (76 cases); Tauc gap 13% low and 23% (31 cases, and 1 with no value). Over amorphous materials of all sorts, they were 1% high and 2% for 50 bond lengths, and 1% high and 13% for 53 coordination numbers. No formation energy or thermal conductivity was compared.", "properties": {"density": {"bar": "met", "least_change_taken_as_resolved": "12%"}, "Young's modulus": {"bar": "missed, with an error in a change of 21% (23% among films), against a bar of 11% and 64% for predicting no change", "least_change_taken_as_resolved": "26%"}, "refractive index": {"bar": "missed, with an error in a change of 4.1% among films, against a bar of 3.5% and 19% for predicting no change", "least_change_taken_as_resolved": "7%"}, "dielectric constant κ": {"bar": "missed, with an error in a change of 37% (45% among films), against a bar of 15% and 90% for predicting no change", "least_change_taken_as_resolved": "57%"}, "mean bond length": {"bar": "missed, with an error in a change of 2.7% among films, against a bar of 2% and 22% for predicting no change", "least_change_taken_as_resolved": "4%"}, "mean coordination number": {"bar": "missed, with an error in a change of 13% (15% among films), against a bar of 10% and 69% for predicting no change", "least_change_taken_as_resolved": "17%"}}}, "atoms_in_the_cell": {"Al": 15, "In": 13, "O": 56, "Zn": 14}, "density_g_per_cm3": 5.071, "youngs_modulus_gpa": 101.543, "mean_coordination": 4.548, "mean_bond_length_angstrom": 1.979, "formation_energy_ev_per_atom": -2.249, "static_dielectric_constant": 11.706, "refractive_index": 1.902, "bulk_modulus_gpa": 94.731, "shear_modulus_gpa": 38.424, "electronic_dielectric_constant": 3.487, "hse06_gap_between_levels_at_gamma_ev": 2.857, "failures": [], "structure_from_the_learned_potential": {"cubic_cell_side_angstrom": 10.706, "positions_angstrom": {"Al": [[2.825, 2.988, 8.068], [8.622, 3.851, 9.268], [6.029, 6.889, 4.365], [5.932, 10.092, 3.246], [7.371, 6.776, 1.647], [1.247, 7.449, 6.371], [0.975, 0.532, 3.973], [10.171, 10.503, 0.075], [8.908, 7.618, 5.672], [1.124, 10.403, 6.993], [0.984, 5.126, 2.405], [10.617, 1.725, 8.487], [3.084, 6.581, 4.066], [9.039, 4.066, 1.475], [3.502, 3.391, 1.559]], "In": [[9.193, 2.988, 4.238], [1.975, 8.404, 1.265], [4.244, 5.382, 7.007], [1.562, 3.637, 5.132], [4.42, 6.424, 0.852], [8.988, 9.852, 2.889], [6.168, 8.615, 7.574], [8.712, 10.648, 5.78], [6.08, 2.297, 6.098], [5.317, 3.428, 9.666], [3.66, 9.5, 5.011], [7.497, 0.764, 8.935], [10.098, 6.925, 0.131]], "O": [[3.465, 7.303, 2.514], [1.947, 4.218, 1.237], [2.229, 6.205, 7.128], [8.205, 8.309, 1.755], [4.23, 10.684, 3.346], [1.298, 10.209, 2.574], [9.48, 8.939, 4.654], [4.539, 1.04, 5.73], [8.665, 4.988, 7.925], [9.222, 0.485, 1.381], [5.871, 3.946, 7.302], [10.38, 3.717, 5.838], [4.732, 4.39, 0.777], [10.35, 6.721, 6.123], [5.853, 6.604, 7.829], [4.553, 6.128, 4.996], [8.565, 7.502, 9.532], [3.324, 1.863, 0.75], [5.633, 8.59, 4.175], [0.386, 5.739, 9.338], [9.961, 0.984, 4.256], [1.758, 10.497, 5.372], [2.172, 0.652, 7.994], [3.135, 3.488, 6.392], [9.733, 3.671, 10.648], [4.331, 9.28, 6.959], [8.219, 8.754, 6.923], [0.722, 8.76, 7.46], [6.182, 9.757, 9.328], [0.657, 6.709, 1.776], [0.219, 8.918, 0.187], [3.262, 9.967, 0.322], [0.461, 0.992, 10.017], [4.419, 3.268, 3.107], [2.92, 7.212, 10.464], [8.915, 10.123, 9.594], [3.496, 4.489, 8.885], [7.118, 4.367, 9.967], [7.504, 6.608, 5.314], [6.343, 1.637, 10.427], [7.369, 0.099, 4.002], [10.314, 0.566, 7.143], [2.301, 7.856, 4.991], [6.275, 7.123, 0.294], [1.077, 3.103, 8.469], [1.96, 5.245, 3.875], [10.271, 4.103, 2.768], [6.348, 6.017, 2.86], [7.814, 3.058, 2.271], [8.66, 5.731, 1.229], [7.141, 0.715, 6.911], [1.876, 2.051, 3.8], [4.175, 1.954, 8.672], [7.273, 3.563, 4.91], [6.327, 10.354, 1.551], [8.93, 2.272, 8.601]], "Zn": [[2.916, 0.402, 1.928], [7.422, 1.345, 1.363], [9.641, 8.695, 8.393], [5.064, 10.666, 0.072], [2.263, 6.193, 9.073], [0.921, 4.019, 10.27], [2.407, 0.711, 9.991], [7.362, 5.015, 6.515], [7.112, 6.196, 9.294], [3.799, 1.847, 4.197], [6.212, 3.992, 3.055], [7.45, 8.91, 10.661], [10.493, 5.146, 7.376], [4.077, 0.379, 7.551]]}}, "structure_relaxed_by_dft": {"cubic_cell_side_angstrom": 10.669, "positions_angstrom": {"Al": [[2.767, 2.814, 7.982], [8.564, 3.852, 9.245], [6.02, 6.848, 4.375], [5.935, 10.022, 3.207], [7.37, 6.751, 1.654], [1.279, 7.446, 6.4], [0.971, 0.551, 3.935], [10.128, 10.491, 0.044], [8.904, 7.571, 5.664], [1.137, 10.436, 6.954], [0.965, 5.145, 2.413], [10.514, 1.768, 8.414], [3.077, 6.583, 4.075], [9.011, 4.022, 1.471], [3.466, 3.402, 1.569]], "In": [[9.128, 2.969, 4.226], [1.973, 8.391, 1.232], [4.212, 5.298, 6.993], [1.532, 3.632, 5.102], [4.435, 6.422, 0.9], [9.046, 9.8, 2.87], [6.146, 8.55, 7.548], [8.666, 10.595, 5.744], [6.016, 2.274, 6.08], [5.265, 3.402, 9.658], [3.671, 9.5, 5.0], [7.415, 0.776, 8.888], [10.044, 6.931, 0.145]], "O": [[3.458, 7.32, 2.528], [1.922, 4.234, 1.244], [2.235, 6.159, 7.124], [8.265, 8.249, 1.756], [4.243, 10.64, 3.295], [1.285, 10.176, 2.544], [9.479, 8.891, 4.646], [4.511, 0.96, 5.707], [8.649, 5.005, 7.925], [9.218, 0.499, 1.378], [5.846, 3.903, 7.302], [10.315, 3.697, 5.814], [4.702, 4.391, 0.79], [10.35, 6.713, 6.162], [5.824, 6.542, 7.796], [4.539, 6.089, 4.992], [8.525, 7.512, 9.5], [3.282, 1.894, 0.717], [5.641, 8.556, 4.191], [0.397, 5.734, 9.355], [9.93, 0.983, 4.236], [1.759, 10.491, 5.332], [2.176, 0.842, 7.883], [3.132, 3.407, 6.328], [9.691, 3.609, 10.604], [4.283, 9.189, 6.964], [8.19, 8.714, 6.895], [0.781, 8.794, 7.464], [6.124, 9.736, 9.261], [0.648, 6.733, 1.789], [0.229, 8.915, 0.134], [3.225, 9.964, 0.281], [0.442, 1.007, 9.914], [4.393, 3.252, 3.103], [2.965, 7.204, 10.424], [8.854, 10.126, 9.551], [3.429, 4.357, 8.847], [7.061, 4.352, 9.949], [7.503, 6.561, 5.299], [6.306, 1.627, 10.435], [7.369, 0.097, 3.936], [10.261, 0.579, 7.096], [2.314, 7.853, 5.013], [6.272, 7.13, 0.314], [1.005, 3.145, 8.376], [1.949, 5.253, 3.875], [10.231, 4.101, 2.77], [6.318, 6.0, 2.851], [7.794, 3.023, 2.286], [8.63, 5.682, 1.211], [7.09, 0.692, 6.857], [1.869, 2.064, 3.745], [4.226, 1.893, 8.627], [7.213, 3.539, 4.902], [6.328, 10.217, 1.496], [8.829, 2.29, 8.527]], "Zn": [[2.921, 0.423, 1.911], [7.402, 1.301, 1.383], [9.629, 8.691, 8.368], [5.035, 10.637, 0.054], [2.293, 6.111, 9.086], [0.923, 3.99, 10.232], [2.375, 0.749, 9.946], [7.34, 4.981, 6.523], [7.09, 6.188, 9.276], [3.776, 1.84, 4.204], [6.186, 3.969, 3.048], [7.401, 8.916, 10.652], [10.504, 5.109, 7.398], [4.13, 0.305, 7.582]]}}, "run_times": ["melt and quench on the learned potential PET-MAD-S 1.6 (with VASP's single points, to correct its pressure), 6 runs (98 to 100 atoms): 2,362 to 3,482 s each on 16 vCPUs (AMD EPYC, Intel Xeon).", "r²SCAN+rVV10 relaxation in VASP, 6 runs (98 to 100 atoms): 764 to 2,663 s each on 16 vCPUs (AMD EPYC, Intel Xeon).", "r²SCAN response to a field in VASP, 4 runs (98 to 100 atoms): 1,691 to 3,202 s each on 16 vCPUs (AMD EPYC, Intel Xeon).", "r²SCAN+rVV10 force constants in VASP, 4 runs (98 to 100 atoms): 1,390 to 2,030 s each on 16 vCPUs (AMD EPYC).", "r²SCAN+rVV10 elastic constants in VASP, 6 runs (98 to 100 atoms): 1,999 to 3,456 s each on 16 vCPUs (AMD EPYC, Intel Xeon).", "HSE06 levels in VASP, 4 runs (98 to 100 atoms): 212 to 246 s each on 16 vCPUs (AMD EPYC, Intel Xeon).", "r²SCAN optical spectrum in VASP, 4 runs (98 to 100 atoms): 1,381 to 3,088 s each on 16 vCPUs (AMD EPYC, Intel Xeon)."]}